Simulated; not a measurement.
{"formula": "BaMg2Sb2", "space_group": "P-3m1", "property": "large polarons", "method": {"name": "r²SCAN+rVV10, by Fröhlich's model and Feynman's solution of it, from the band masses, the Born charges and the vibrations at Γ, with the response to a field in r²SCAN", "program": "dft", "known_error": "In our tests on six simple semiconductors and halides, the electrons' coupling lay within 20% of the value that follows from measurements in five (listed by Devreese, arXiv:cond-mat/0004497) and was half of it in CuCl (whose measured phonon we took from memory), and holes, edges of d or f bands and compounds of Pb, Bi or Po weren't tested."}, "notes": ["Spin–orbit coupling is left out. Where the edge is made of the p, d or f levels of Sb, it can change a mass severalfold, and the other values change with the mass.", "Masses are in electron masses, at the polar phonons' energy from each band edge, and α is the Fröhlich coupling. The model leaves out short-range forces, which can trap a carrier whatever its α.", "The remaining notes are on the crystal's structure and ground state.", "Without spin–orbit coupling, a narrow gap in r²SCAN+rVV10 of a compound of Sb, Te, Hg or Tl can be too wide as well as too narrow.", "With spin–orbit coupling a gap in r²SCAN+rVV10 is usually too narrow, so it needn't be nearer the real one than the gap without."], "caution": "Some of these results are doubtful; see the notes after them.", "values": {"electron_frohlich_coupling": 0.775, "electron_polaron_binding_meV": 17, "electron_polaron_mass_m_e": 0.41, "hole_frohlich_coupling": 0.718, "hole_polaron_binding_meV": 16, "hole_polaron_mass_m_e": 0.48, "mean_longitudinal_polar_phonon_meV": 22}, "structure": {"cell": {"a": 4.773, "c": 8.144}, "sites": [["Ba", "1a", 0, 0, 0], ["Mg", "2d", "1/3", "2/3", 0.3764], ["Sb", "2d", "1/3", "2/3", 0.7315]], "relaxed_in": "r²SCAN+rVV10", "starting_structure": "a measured one from the Crystallography Open Database"}, "ground_state": {"method": "r²SCAN+rVV10", "program": "dft", "energy_above_hull_meV_per_atom": 0, "magnetic_order": "none"}, "notes_on_the_results": {"notes": ["ε∞ is 8.78 and ε₀ is 14.3, and 1/ε∞ − 1/ε₀, as a mean over directions, is 0.0438. The longitudinal polar modes that screen most lie between 12 and 32 meV.", "Electrons, at M: the conductivity mass is 0.34, and α uses ⟨√m⟩² = 0.48. Summed over the polar modes, α is 0.77, and with a mean phonon of 22 meV the length √(ħ/2mω) is 19.1 Å. The polaron is bound by 17.1 meV, and its mass is 0.41. With the band's anisotropy, the coupling is taken to add to the polaron's mass as α = 1.07 would in a round band. By direction and band, the masses run from about 0.14 to 1.6 or more, so one mass stands for them only roughly.", "Holes, at Γ: the conductivity mass is 0.42, and α uses ⟨√m⟩² = 0.41, over 2 bands. Summed over the polar modes, α is 0.72, and with a mean phonon of 22 meV the length √(ħ/2mω) is 20.5 Å. The polaron is bound by 15.9 meV, and its mass is 0.48. By direction and band, the masses run from about 0.12 to 1.3 or more, so one mass stands for them only roughly.", "With so narrow a calculated gap, ε∞ and a light band's mass can be far off, and the polarons' values with them.", "The remaining notes are on the crystal's structure and ground state.", "Learned potentials relaxed some other structures of this formula and put them higher, and DFT didn't calculate them, so one may still be lower."]}, "run_times": {"this_property": ["r²SCAN+rVV10 finite-difference Γ-point phonons with their ground state (5 atoms, 144 k-points): 44 s on 16 vCPUs (Intel Xeon).", "r²SCAN DFPT permittivity and Born charges with their ground state (5 atoms, 144 k-points, 600-point k-mesh for the field's response in a reduced basis): 2.7 min on 4 vCPUs (AMD EPYC).", "r²SCAN+rVV10 single point with band energies, 2 runs (5 atoms, 75 k-points): 5 s (bands at 56 k-points) and 8 s (bands at 98 k-points) on 4 vCPUs (AMD EPYC).", "Together these used 23 vCPU-minutes."]}}